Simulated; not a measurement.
{"defect": "a dangling bond on Si, backed by three O", "passivant": "F", "place": "3.8 Å into the amorphous SiO₂ from interface 1, Si(001) under SiO₂", "stack": "SiO₂ on Si(001) (model 4)", "series": ["one dangling bond's passivants (at H124, a dangling bond on Si, backed by three O) in a stack of SiO₂ on Si(001) (model 4), by the passivant", "F on the dangling bonds in a stack of SiO₂ on Si(001) (model 4)"], "model": "The clean cell has 280 atoms and is 11.5 × 11.5 Å in the plane. It repeats 18 Å of Si and 16 Å of amorphous SiO₂, with no vacuum. In the plane the Si has r²SCAN's lattice constant (a = 5.444 Å). The film is one small, fully bonded network of about 2.2 g/cm³, which stands in for the glass. The channel's atoms with one, two and three bonds to O number 1, 5 and 6 at interface 1, and 3, 2 and 6 at interface 2. The cell is one of 48 networks that were annealed by switching bonds under a model of springs, with six H atoms on chosen sorts of site. The learned potential PET-MAD relaxed the lowest, and r²SCAN chose among eight for a low energy, a clean gap, a small field in the channel and a usual density. The cell was aged until 47 anneals and pushes with PET-MAD proposed nothing that r²SCAN put 0.01 eV lower. r²SCAN then relaxed its atoms and its period. A real interface has many local structures, and this is only one.", "method": "Plane-wave PAW DFT in our DFT code, with waves that fade out about a cutoff of 510 eV and end at 561, the one k-point (¼, ¼, ¼) and 0.01 eV of Gaussian smearing. The meta-GGA r²SCAN and the screened hybrid HSE06 each relaxed all the atoms, at a fixed lattice. The learned potential PET-MAD, which knows no charge, relaxed 12 starts of the bare defect and 40 with the passivant, and proposed their forms. Rough neutral single points, and then the relaxed states' orbitals, suggested which charges could be stable with the Fermi level between about -1.6 and 2.7 eV on HSE06's scale below. No charge past ±4 was tried, nor past ±2 in a cell that differs from the clean one only by an O atom or an added H. r²SCAN relaxed the likeliest forms, and any that were built by rule, with the charge +1, 0 or −1 when bare and 0 with the passivant. In each charge that the passivated one held, it also relaxed any new form among the lowest two that another learned potential found from those forms and 32 or more distortions. For the passivated defect that search had two rounds, whose starts and forms are counted together, repeats included. The second had more and other distortions, and handed up to twice as many forms to r²SCAN. HSE06 relaxed the lowest of them, and further starts. Each charge's lowest state was then solved again with a free spin and a search for lower electronic states. A charge counts only if it stays at the defect, and its periodic images are removed by this study's own solution of Komsa and Pasquarello's model for layered dielectrics. The single points are only of the charges that HSE06 holds. So small a cell can't show a shallow level. A layer's band edges are calculated apart, in the same functional on a k-mesh, and lined up by the potential at its inner atoms. They are the bulk material's, and lack a thin layer's confinement, though a monolayer's are those of the lone sheet. A crystal's have r²SCAN's shift from spin–orbit coupling, which nothing else has, and a glass's lie in the tails of its bands. No energy has vibrations or temperature.", "known_errors": "Against 10 measured activation energies of H₂'s reaction with dangling bonds and of the H's loss, with zero-point terms, HSE06 was 0.35 eV off on average (16% of their size). That missed our marks, but beat predicting no change between like cases. The others' mean misses were: HISS 0.36 eV (17%), r²SCAN 0.39 eV (18%). At the Si and Ge of a channel, its barriers counted from H₂ in the gas were on average 0.33 eV too low (21%), and its energies to free an H atom 0.48 eV too high (18%). Some of the measured barriers count from H₂ dissolved in the oxide, which could move that first error by 0.1 eV (6%) either way. Those are all in Si, SiGe, SiC or SiO₂, and no other material's, passivant's or step's energy was checked. r²SCAN's anharmonic X–H stretches were on average 2.6% from 12 measured ones, some of them on free surfaces. That failed our check, as it did no better between like cases than predicting no change. Against 10 measured levels of dangling bonds at Si and SiC under SiO₂, HSE06 was 0.58 eV off on average (28% of the gap). That failed our check, as it did no better between like cases than predicting no change. On Si its +1/0 levels were on average 0.31 eV too low (28%), and its 0/−1 levels 0.13 eV too high (12%). On SiC those of a C adatom over a second-layer C, which may not be the measured centre, were 2.01 eV too high (62%). Against 46 measured levels of main-group defects in bulk crystals, placed in the middle of such stacks' channels, HSE06 gave a value for 43, and was 0.13 eV off on average (7% of the gap). That missed our marks, but beat predicting no change between like cases. Against 24 measured levels of transition metals placed likewise, HSE06 was 0.18 eV off on average (13% of the gap). That passed our check. Against 9 measured levels in insulators, which are less surely assigned, HSE06 gave a value for 7, and was 0.54 eV off on average (8% of the insulator's calculated gap), mostly too low. That missed our marks, but beat predicting no change between like cases. Against 36 measured valence offsets at insulators, HSE06 was 0.73 eV off on average (36% of their size), mostly too low. That missed our marks, but beat predicting no change between like cases. HSE06's isotropic hyperfine couplings were a median of 22% from 9 measured ones. That missed our marks, but beat predicting no change between like cases. This stack's HSE06 barrier for holes from Si into amorphous SiO₂, as a mean over its interfaces, is 0.81 eV (18%) under the median of 4 laboratories' measurements. This stack's HSE06 barrier for electrons from the valence edge of Si into amorphous SiO₂, as a mean over its interfaces, is 0.43 eV (10%) under the median of 2 laboratories' measurements. A 4×4 k-mesh moved r²SCAN's formation energies of seven defects by up to 0.03 eV (about 1%) in a stack on Si that is 12 Å wide, and a Si vacancy's by 0.18 eV (about 5%) in one of 11 Å. The search for forms had one round unless the method says two, and it can miss a lower one, above all in a glass. After one round, a harder search put some charge over 0.1 eV lower in r²SCAN in 18 of 70 random defects, by 0.55 eV on average (19% of those formation energies) and up to 1.3. After two, a third round did so in 8 of 50 others, by 0.47 eV on average (23% of those formation energies) and up to 1.0. A state with fewer than two unpaired electrons had our DFT code's light search for lower electronic states, and its standard one lowered none of 180 such states. In 139 defects, VASP's r²SCAN levels on the same structures differed by 0.02 eV on average (0.8% of the first layer's HSE06 gap). In 73 cases drawn at random, a wider search from another seed found a passivated form over 0.1 eV lower in r²SCAN for 21, by up to 3.44 eV (74% of its binding energy). In 69 cases, VASP's r²SCAN binding energy on the same structures differed by 0.03 eV on average (0.5%).", "notes": ["The stack was built round an H atom at this site, so a larger passivant may have less room than one that was there as the insulator grew.", "In each charge the search preferred forms in which the passivant stays as a cap on that atom. One with other bonds can be lower.", "The lone interstitial: In HSE06's charge −1 it brings the new bond Si161–F281.", "Bare: The defect may have further levels in its own layer's wider gap, since a charge whose orbital lies in the bands of Si can't be kept on it here.", "Bare: At a level outside the gap of Si, one of the two charges would in time give its carrier to those bands. It stays at the defect here, since this thin cell's gap is wider or its own atoms hold it.", "With the passivant: No other charge was run, as no form had an orbital at the defect that could take one in that range. This cell can't show a shallow level.", "With the passivant: The defect may have further levels in its own layer's wider gap, since a charge whose orbital lies in the bands of Si can't be kept on it here."], "conventions": "Edges, levels and orbitals count from each functional's own valence edge of Si, where that layer comes nearest to the bare defect, though a lone interstitial inside that layer counts from the edge at its own place. A built-in field makes that edge vary with depth, which moves any energy that changes the charge. A binding energy is what it takes to remove the passivant, and a reaction energy is negative where passivation gives energy off. An energy at an edge or at mid-gap has the Fermi level there in Si, and each defect in its lowest held charge. Atoms keep their numbers in the clean stack, added ones follow those, and z runs across the layers. Each near atom is at its periodic image nearest the defect, so a bond may cross the cell's edge. An IAO charge is an atom's charge in our DFT code's intrinsic atomic orbitals.", "band_edges_eV": {"HSE06": {"Si": {"valence": 0.0, "conduction": 1.13}, "amorphous SiO₂": {"valence": -3.49, "conduction": 3.98}}, "HISS": {"Si": {"valence": 0.0, "conduction": 1.41}, "amorphous SiO₂": {"valence": -3.97, "conduction": 4.58}}, "TASK": {"Si": {"valence": 0.0, "conduction": 1.0}, "amorphous SiO₂": {"valence": -3.32, "conduction": 5.17}}, "r²SCAN": {"Si": {"valence": 0.0, "conduction": 0.76}, "amorphous SiO₂": {"valence": -2.89, "conduction": 3.47}}, "G₀W₀ from HSE06, in the bulk crystal, on HSE06's scale, with no like correction to the defect's levels": {"known_error": "G₀W₀'s edges aren't shown to be better than the hybrids'. It has no vertex terms or vibrations, its gap of Si is 1.41 eV, or 26% over the 1.12 measured at room temperature, and a start from r²SCAN made seven crystals' gaps 6 to 15% narrower.", "Si": {"valence": -0.55, "conduction": 0.86}}}, "binding_energy_eV": {"against a free F atom": {"with both in charge 0": {"HSE06": 6.93, "HISS": 7.07, "r²SCAN": 7.06}, "at the valence edge": {"HSE06": 5.67, "HISS": 5.63, "r²SCAN": 6.21}, "at mid-gap": {"HSE06": 6.23, "HISS": 6.33, "r²SCAN": 6.59}, "at the conduction edge": {"HSE06": 6.79, "HISS": 7.04, "r²SCAN": 6.97}}, "against interstitial F, as found at one place 6.4 Å into the amorphous SiO₂": {"at the valence edge, where HSE06 gives that the charge −1": {"HSE06": 3.59, "r²SCAN": 3.6}, "at mid-gap, where HSE06 gives that the charge −1": {"HSE06": 3.59, "r²SCAN": 3.6}, "at the conduction edge, where HSE06 gives that the charge −1": {"HSE06": 3.59, "r²SCAN": 3.6}}}, "reaction_energy_at_mid-gap_eV": {"exchanging atoms with F₂ molecules": {"HSE06": -5.45, "HISS": -5.69, "r²SCAN": -5.74}, "from HF, giving off 1/2 H₂": {"HSE06": -2.55, "HISS": -2.65, "r²SCAN": -2.92}}, "effect on the gap of Si": {"bare, it has the charge +1 across the gap, as a fixed charge or an ionised donor; with the passivant, it is neutral across the gap": ["HSE06", "HISS", "r²SCAN"]}, "lowest_held_charges_as_the_Fermi_level_rises_through_that_gap": {"bare": {"HSE06": ["+1"], "HISS": ["+1"], "TASK": ["+1", "0"], "r²SCAN": ["+1"]}, "passivated": {"HSE06": ["0"], "HISS": ["0"], "r²SCAN": ["0"]}}, "charge_transition_levels_eV": {"bare": {"+1/0": {"HSE06": 1.26, "HISS": 1.44, "TASK": 0.74, "r²SCAN": 0.85}, "0/−1": {"HSE06": 2.09, "HISS": 2.53, "TASK": 2.01}}, "passivated": "No deep level was found."}, "agreement_of_the_functionals": {"spread_of_the_binding_energy_at_mid-gap": "0.36 eV, or 6% of HSE06's binding energy", "all_give_the_reaction_with_the_elements_one_sign": true, "all_give_one_effect_on_the_gap": true}, "bare_at_mid-gap_in_HSE06": [{"charge": "+1", "net_spin_moment_mu_B": 0, "atoms": [{"atom": "Si123", "bonds_angstrom": {"O270": 1.589, "O197": 1.599, "O191": 1.638, "O190": 1.75}, "bond_angles_degrees": [85.8, 103.6, 111.5, 114.6, 115.1, 121.0], "iao_charge": 1.85, "iao_charge_in_the_clean_stack": 1.55}], "new_bonds_angstrom": {"Si123–O190": 1.75}, "largest_move_of_a_host_atom_angstrom": {"within 5 Å": 0.91, "beyond": 0.33}, "included_correction_for_periodic_images_eV": 0.11}], "passivated_in_HSE06": [{"charge": "0", "net_spin_moment_mu_B": 0, "atoms": [{"atom": "F281", "bonds_angstrom": {"Si123": 1.568}, "iao_charge": -0.53}, {"atom": "Si123", "bonds_angstrom": {"F281": 1.568, "O197": 1.617, "O191": 1.624, "O270": 1.638}, "bond_angles_degrees": [105.4, 107.2, 109.2, 109.8, 112.5, 112.5], "iao_charge": 1.9, "iao_charge_in_the_clean_stack": 1.55}], "new_bonds_angstrom": {"Si123–F281": 1.57}, "largest_move_of_a_host_atom_angstrom": {"within 5 Å": 0.04, "beyond": 0.01}, "included_correction_for_periodic_images_eV": 0.0, "near_atoms_angstrom": {"F281": [0.72, -0.22, 0.21], "Si123": [-0.72, 0.22, -0.21], "O191": [-1.58, -1.16, -0.3], "O197": [-1.28, 1.21, 0.94], "O270": [-0.68, 1.02, -1.63], "O245": [1.74, 1.71, -1.75], "Si141": [0.28, 2.25, -2.12], "Si5": [-2.93, -1.55, -1.11], "Si110": [-2.39, 2.37, 1.13], "O188": [1.01, -0.74, 3.41], "O190": [-3.39, -0.1, -1.68], "O209": [3.72, 0.72, -0.3], "O264": [-0.18, 3.58, -1.33], "O252": [2.87, -1.97, 1.9], "Si131": [3.26, 1.87, -1.34], "O243": [-3.3, 2.27, -0.23], "O125": [0.89, 1.85, 3.45], "Si3": [1.81, -2.11, 3.11], "Si7": [-4.16, 1.2, -1.11]}}], "run_times": ["r²SCAN relaxation in our DFT code, 21 runs (279 to 281 atoms): 58 to 1,028 s each on 16 vCPUs (AMD EPYC, AMD EPYC 9R45, Intel Xeon, Intel Xeon 6975P-C, Intel Xeon Platinum 8488C).", "search of the defect's forms with the learned potential PET-MAD, 5 runs (279 to 281 atoms): 160 to 500 s each on 16 vCPUs (AMD EPYC, Intel Xeon).", "r²SCAN single point with a search for lower states in our DFT code, 5 runs (279 to 281 atoms): 129 to 298 s each on 16 vCPUs (AMD EPYC, Intel Xeon).", "r²SCAN rough single points on the proposed forms in our DFT code, 12 runs (279 to 281 atoms): 23 to 232 s each on 16 vCPUs (AMD EPYC, Intel Xeon).", "HSE06 relaxation in our DFT code, 4 runs (279 to 281 atoms): 356 to 663 s each on 16 vCPUs (AMD EPYC, Intel Xeon).", "HSE06 single point with a search for lower states in our DFT code (280 atoms): 40 s on one H100.", "HSE06 relaxation in our DFT code (279 atoms): 261 s on 32 vCPUs (AMD EPYC).", "HSE06 relaxation in our DFT code (279 atoms): 38 s on one H200.", "HSE06 single point with a search for lower states in our DFT code, 3 runs (279 atoms): 38 to 116 s each on one H200.", "HISS single point with a search for lower states in our DFT code, 4 runs (279 to 280 atoms): 52 to 129 s each on one H200.", "TASK single point with a search for lower states in our DFT code, 4 runs (279 to 280 atoms): 126 to 1,283 s each on 16 vCPUs (AMD EPYC).", "relaxations with a learned potential, and not DFT, 4 runs (280 to 281 atoms): 9 to 21 s each on one shared H100.", "HSE06 single point with a search for lower states in our DFT code, 2 runs (280 to 281 atoms): 899 to 1,677 s each on 32 vCPUs (Intel Xeon).", "HISS single point with a search for lower states in our DFT code (280 atoms): 854 s on 32 vCPUs (AMD EPYC)."]}